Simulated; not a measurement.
{"formula": "K4PdP2S8", "space_group": "P-1", "property": "spin–orbit splittings at the band edges", "method": {"name": "r²SCAN with spin–orbit coupling", "program": "dft", "known_error": "In our tests on 11 semiconductors with no atom heavier than tellurium, r²SCAN's split-off energies were typically 5% under the measured ones (in Carrier and Wei, arXiv:cond-mat/0403409), while its gaps are usually too narrow, and its spin splittings have had only one test against measurement (Sakano et al., arXiv:1205.3005)."}, "notes": ["The bands, and so the gap, were made self-consistent with spin–orbit coupling, with no atom moved.", "The crystal has an inversion, which with time reversal keeps every level twofold, so no band's spins are split.", "Coordinates of k are in the reciprocal axes of the conventional cell.", "The remaining notes are on the crystal's structure and ground state.", "The gap in r²SCAN+rVV10 is typically 20 to 30% too narrow, by our tests."], "structure": {"cell": {"a": 6.335, "b": 6.812, "c": 8.939, "alpha": 88.46, "beta": 81.84, "gamma": 84.4}, "sites": [["K", "2i", 0.2486, 0.7848, 0.5289], ["K", "2i", 0.2962, 0.3341, 0.1409], ["Pd", "1a", 0, 0, 0], ["P", "2i", 0.1728, 0.2719, 0.7371], ["S", "2i", 0.1369, 0.8074, 0.1923], ["S", "2i", 0.2177, 0.533, 0.8214], ["S", "2i", 0.2446, 0.2629, 0.5098], ["S", "2i", 0.3289, 0.041, 0.8492]], "relaxed_in": "r²SCAN+rVV10", "starting_structure": "a calculated one from the Materials Project"}, "values": {"r²SCAN_gap_without_the_coupling_eV": 1.91, "r²SCAN_gap_with_the_coupling_eV": 1.91, "valence_top_at": "zone-boundary point k = (0.5, 0, 0)", "conduction_bottom_at": "zone-boundary point k = (0.5, 0, 0)", "valence_spin_splitting_meV": 0, "valence_spin_splitting_coefficient_α_eV_Å": 0, "conduction_spin_splitting_meV": 0, "conduction_spin_splitting_coefficient_α_eV_Å": 0}, "ground_state": {"method": "r²SCAN+rVV10", "program": "dft", "energy_above_hull_meV_per_atom": 0, "magnetic_order": "none"}, "notes_on_the_results": {"notes": ["Without the coupling, neither edge is a threefold level that lies clear of the other bands, so no split-off energy is given."]}, "run_times": {"this_property": ["r²SCAN single point (15 atoms, 24 k-points): 14 s on 4 vCPUs (AMD EPYC).", "r²SCAN single point (15 atoms, 108 k-points): 12 s on 16 vCPUs (AMD EPYC).", "r²SCAN single point with band energies (15 atoms, 24 k-points, bands at 106 k-points): 13 s on 16 vCPUs (AMD EPYC).", "r²SCAN single point with band energies (15 atoms, 24 k-points, bands at 16 k-points): 19 s on 4 vCPUs (AMD EPYC).", "r²SCAN+SOC single point with band energies (15 atoms, 24 k-points, with a search for the band edges over many further k-points): 19 s on 16 vCPUs (AMD EPYC).", "Together these used 14 vCPU-minutes."]}}